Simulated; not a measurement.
{"formula": "Mg5NiAu4", "space_group": "P4/mmm", "property": "Mössbauer parameters", "of": {"nucleus": "197Au"}, "method": {"name": "r²SCAN", "program": "dft", "known_error": "Those of linear gold(I) were 11 to 38% too small, and those of square-planar gold(III) up to 1.9 mm/s off, most of all where the measured one is near zero."}, "notes": ["Spin–orbit coupling is left out, which can move the gradients at and beside Au. In our tests it moved some heavy elements' by next to nothing, and Bi's in Bi₂Se₃ by over half.", "The line was fitted to shifts from −1.47 to +2.45 mm/s, so one outside that range may be further off."], "caution": "Some of these results are doubtful; see the notes after them.", "structure": {"cell": {"a": 3.232, "c": 16.031}, "sites": [["Mg", "1a", 0, 0, 0], ["Mg", "2g", 0, 0, 0.207], ["Mg", "2g", 0, 0, 0.4113], ["Ni", "1d", 0.5, 0.5, 0.5], ["Au", "2h", 0.5, 0.5, 0.1043], ["Au", "2h", 0.5, 0.5, 0.3119]], "relaxed_in": "r²SCAN", "starting_structure": "a calculated one from the Alexandria database"}, "values": {"sites": {"Au1": {"isomer_shift_mm_per_s": null, "quadrupole_splitting_mm_per_s": 0.27, "Vzz_1e21_V_per_m2": 2.55, "asymmetry": 0, "Vzz_axis": "along c"}, "Au2": {"isomer_shift_mm_per_s": null, "quadrupole_splitting_mm_per_s": -0.62, "Vzz_1e21_V_per_m2": -5.84, "asymmetry": 0, "Vzz_axis": "along c (towards a neighbouring Ni)"}}}, "ground_state": {"method": "r²SCAN", "program": "dft", "energy_above_hull_meV_per_atom": 35, "magnetic_order": "none"}, "notes_on_the_results": {"notes": ["The parameters are for atoms at rest. Velocities are for the γ ray of 77.3 keV. The splitting has the sign of eQVzz, for the ground level's tabulated quadrupole moment Q of +547 mb (Stone, IAEA, INDC(NDS)-0833, 2021). A site's number counts its element's sites in the structure's order.", "At Au1 the isomer shift comes out as +4.36 mm/s.", "At Au1, a coarser mesh of k-points changes the quadrupole splitting by 0.03 mm/s.", "At Au2 the isomer shift comes out as +4.39 mm/s.", "At Au2, a coarser mesh of k-points changes the quadrupole splitting by 0.04 mm/s.", "By Löwdin's projections in the DFT code, Au1's d orbitals hold 9.83 electrons, and dxy + dx²−y² − (dxz + dyz)/2 − dz² is 0.00, with z along the axis of Vzz; Au2's d orbitals hold 9.83 electrons, and dxy + dx²−y² − (dxz + dyz)/2 − dz² is +0.01, with z along the axis of Vzz. These counts move charge from anions to cations, so they compare only between sites with like neighbours, and to about 0.03 electron. A positive imbalance makes Vzz more positive, but uneven p orbitals, which aren't counted, often outweigh it.", "The isomer shift is against a source in Pt, from the density at the nucleus by a straight line that is fitted to the measured shifts of 12 sites. It misses those by nearly a fifth of their range, so the shift isn't given as a value."]}, "run_times": {"this_property": ["r²SCAN single point with electric field gradients (10 atoms, 2,352 k-points): 2.7 min on 4 vCPUs (Intel Xeon).", "r²SCAN single point with electric field gradients on a coarser k-mesh as a check (10 atoms, 1,176 k-points): 30 s on 4 vCPUs (Intel Xeon).", "r²SCAN single point (10 atoms, 512 k-points): 26 s on 4 vCPUs (AMD EPYC).", "Together these used 15 vCPU-minutes."]}}